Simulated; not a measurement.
{"formula": "C11H12Cl2N2OS", "space_group": "P-1", "property": "electric field gradients and quadrupole couplings", "method": {"name": "r²SCAN+rVV10", "program": "dft", "known_error": "In our tests on 74 crystals, 83 quadrupole couplings of various elements lay typically 10% from the measured ones, and within 25% four times in five, though small ones can be far off."}, "notes": ["The gradients are for atoms at rest. Vzz is the tensor's principal value of largest size. A coupling is the size of eQVzz/h, for the isotope's tabulated quadrupole moment Q (Stone, IAEA, INDC(NDS)-0833, 2021). A site's number counts its element's sites in the structure's order.", "Our tests had no ²H, and no ¹⁴N in a molecule. Where water or a CH₃, NH₃ or NH₄ group turns, a measured coupling is an average, and can be far smaller.", "The remaining notes are on the crystal's structure and ground state.", "In a crystal of molecules, the gap in r²SCAN+rVV10 was typically 35 to 45% narrower than by G₀W₀ in our tests."], "caution": "Some of these results are doubtful; see the notes after them.", "structure": {"cell": {"a": 5.958, "b": 10.877, "c": 11.065, "alpha": 110.42, "beta": 99.83, "gamma": 105.28}, "sites": [["C", "2i", -0.0028, 0.343, 0.0955], ["C", "2i", 0.0411, 0.4847, 0.3264], ["C", "2i", 0.1178, 0.3965, 0.2319], ["C", "2i", 0.1406, 0.2502, 0.5724], ["C", "2i", 0.157, 0.4805, 0.7158], ["C", "2i", 0.2007, 0.6207, 0.9467], ["C", "2i", 0.2785, 0.5326, 0.8519], ["C", "2i", 0.2786, 0.9637, 0.826], ["C", "2i", 0.3491, 0.8457, 0.7387], ["C", "2i", 0.3931, 0.2168, 0.4152], ["C", "2i", 0.4492, 0.101, 0.3174], ["H", "2i", 0.1373, 0.5282, 0.4325], ["H", "2i", 0.1331, 0.9239, 0.8655], ["H", "2i", 0.1631, 0.0659, 0.4536], ["H", "2i", 0.1913, 0.7684, 0.6546], ["H", "2i", 0.2712, 0.3678, 0.2632], ["H", "2i", 0.2163, 0.0184, 0.7683], ["H", "2i", 0.2808, 0.0303, 0.2365], ["H", "2i", 0.3613, 0.4287, 0.5763], ["H", "2i", 0.4302, 0.5031, 0.8841], ["H", "2i", 0.433, 0.0416, 0.9119], ["H", "2i", 0.4057, 0.7896, 0.7963], ["H", "2i", 0.5014, 0.9615, 0.6304], ["O", "2i", 0.48, 0.3405, 0.4357], ["N", "2i", 0.2364, 0.3897, 0.6186], ["N", "2i", 0.2316, 0.172, 0.4793], ["S", "2i", 0.0798, 0.8307, 0.3768], ["Cl", "2i", 0.0979, 0.2335, 0.9809], ["Cl", "2i", 0.3459, 0.682, 0.1159]], "relaxed_in": "r²SCAN+rVV10", "starting_structure": "a measured one from the Crystallography Open Database"}, "values": {"sites": {"C1": {"Vzz_1e21_V_per_m2": -2.98, "asymmetry": 0.84}, "C2": {"Vzz_1e21_V_per_m2": 2.87, "asymmetry": 0.09}, "C3": {"Vzz_1e21_V_per_m2": 2.57, "asymmetry": 0.34}, "C4": {"Vzz_1e21_V_per_m2": 2.56, "asymmetry": 0.83}, "C5": {"Vzz_1e21_V_per_m2": -2.74, "asymmetry": 0.35}, "C6": {"Vzz_1e21_V_per_m2": -2.88, "asymmetry": 0.88}, "C7": {"Vzz_1e21_V_per_m2": 2.46, "asymmetry": 0.26}, "C8": {"Vzz_1e21_V_per_m2": 0.51, "asymmetry": 0.13}, "C9": {"Vzz_1e21_V_per_m2": 0.78, "asymmetry": 0.62}, "C10": {"Vzz_1e21_V_per_m2": 3.94, "asymmetry": 0.73}, "C11": {"Vzz_1e21_V_per_m2": 0.91, "asymmetry": 0.18}, "H1": {"Vzz_1e21_V_per_m2": 2.83, "asymmetry": 0.07, "isotope": "2H", "quadrupole_coupling_size_MHz": 0.196, "highest_NQR_line_MHz": 0.15}, "H2": {"Vzz_1e21_V_per_m2": 2.8, "asymmetry": 0.02, "isotope": "2H", "quadrupole_coupling_size_MHz": 0.194, "highest_NQR_line_MHz": 0.146}, "H3": {"Vzz_1e21_V_per_m2": 2.79, "asymmetry": 0.22, "isotope": "2H", "quadrupole_coupling_size_MHz": 0.192, "highest_NQR_line_MHz": 0.155}, "H4": {"Vzz_1e21_V_per_m2": 2.77, "asymmetry": 0.03, "isotope": "2H", "quadrupole_coupling_size_MHz": 0.191, "highest_NQR_line_MHz": 0.145}, "H5": {"Vzz_1e21_V_per_m2": 2.82, "asymmetry": 0.06, "isotope": "2H", "quadrupole_coupling_size_MHz": 0.195, "highest_NQR_line_MHz": 0.149}, "H6": {"Vzz_1e21_V_per_m2": 2.74, "asymmetry": 0.03, "isotope": "2H", "quadrupole_coupling_size_MHz": 0.189, "highest_NQR_line_MHz": 0.143}, "H7": {"Vzz_1e21_V_per_m2": 2.66, "asymmetry": 0.04, "isotope": "2H", "quadrupole_coupling_size_MHz": 0.184, "highest_NQR_line_MHz": 0.14}, "H8": {"Vzz_1e21_V_per_m2": 3.11, "asymmetry": 0.17, "isotope": "2H", "quadrupole_coupling_size_MHz": 0.215, "highest_NQR_line_MHz": 0.17}, "H9": {"Vzz_1e21_V_per_m2": 2.85, "asymmetry": 0.08, "isotope": "2H", "quadrupole_coupling_size_MHz": 0.197, "highest_NQR_line_MHz": 0.151}, "H10": {"Vzz_1e21_V_per_m2": 2.79, "asymmetry": 0.03, "isotope": "2H", "quadrupole_coupling_size_MHz": 0.193, "highest_NQR_line_MHz": 0.146}, "H11": {"Vzz_1e21_V_per_m2": 2.73, "asymmetry": 0.03, "isotope": "2H", "quadrupole_coupling_size_MHz": 0.189, "highest_NQR_line_MHz": 0.143}, "H12": {"Vzz_1e21_V_per_m2": 2.67, "asymmetry": 0.06, "isotope": "2H", "quadrupole_coupling_size_MHz": 0.184, "highest_NQR_line_MHz": 0.141}, "O": {"Vzz_1e21_V_per_m2": -15.2, "asymmetry": 0.14, "isotope": "17O", "quadrupole_coupling_size_MHz": 9.39, "highest_NQR_line_MHz": 2.81}, "N1": {"Vzz_1e21_V_per_m2": -7.7, "asymmetry": 0.4, "isotope": "14N", "quadrupole_coupling_size_MHz": 3.81, "highest_NQR_line_MHz": 3.23}, "N2": {"Vzz_1e21_V_per_m2": -6.35, "asymmetry": 0.57, "isotope": "14N", "quadrupole_coupling_size_MHz": 3.14, "highest_NQR_line_MHz": 2.8}, "S": {"Vzz_1e21_V_per_m2": 20.1, "asymmetry": 0.82, "isotope": "33S", "quadrupole_coupling_size_MHz": 33.7, "highest_NQR_line_MHz": 18.6}, "Cl1": {"Vzz_1e21_V_per_m2": 36.0, "asymmetry": 0.17, "Vzz_axis": "towards a neighbouring C", "isotope": "35Cl", "quadrupole_coupling_size_MHz": 71.0, "highest_NQR_line_MHz": 35.7}, "Cl2": {"Vzz_1e21_V_per_m2": 36.5, "asymmetry": 0.15, "Vzz_axis": "towards a neighbouring C", "isotope": "35Cl", "quadrupole_coupling_size_MHz": 72.1, "highest_NQR_line_MHz": 36.2}}}, "ground_state": {"method": "r²SCAN+rVV10", "program": "dft", "energy_above_hull_meV_per_atom": 251, "magnetic_order": "none"}, "notes_on_the_results": {"notes": ["By Löwdin's projections, Cl1's p orbital along the axis of Vzz holds 1.26 electrons, and the two across it 1.93 each on average; Cl2's p orbital along the axis of Vzz holds 1.26 electrons, and the two across it 1.93 each on average. These counts move charge from anions to cations, so they compare only between sites with like neighbours, and to about 0.03 electron. In our tests such counts followed large changes of a gradient, but not always those of about 10%.", "Where the asymmetry is near 1, Vzz's sign and axis say little.", "The remaining notes are on the crystal's structure and ground state.", "Its volume ends 7% smaller than in the measured structure from which it began. The calculation leaves out thermal and zero-point expansion."]}, "run_times": {"this_property": ["r²SCAN+rVV10 single point with electric field gradients (58 atoms, 90 k-points): 27 s on 16 vCPUs (AMD EPYC).", "r²SCAN+rVV10 single point (58 atoms, 90 k-points): 36 s on 16 vCPUs (AMD EPYC).", "Together these used 17 vCPU-minutes."]}}